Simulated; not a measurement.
{"formula": "Ca2Pt2ZnAl", "space_group": "Ibam", "property": "orbital make-up of the electronic states", "method": {"name": "r²SCAN, with Löwdin's projections of the states", "program": "our DFT code", "known_error": "In our tests on 61 crystals, our DFT code and VASP agreed within 0.05 eV on a centre and 1 point on a share nine times in ten, but another choice of orbitals often changes a share by 10 to 60% of itself, and typically moves a centre by 0.1 eV, or by 0.3 for an early metal's d and 0.7 for a metal's p."}, "notes": ["Our DFT code projects the states on free atoms' orbitals, made orthogonal by Löwdin's method, and our own script averages over energy, so counts and shares are approximate.", "A shell's centre is the mean energy of the middle 80% of its filled states, over all its element's atoms, and its marks are the means around their 10% and 90% points. Its count includes its share of the bonds, so a formally empty shell has one too.", "In our tests against measurement (in arXiv:1505.05245 and arXiv:2007.11150), r²SCAN put the d states of Zn and Cd 1.6 to 3.2 eV too high.", "Energies are from the Fermi level, and states are counted down to −12 eV, or −17 for Zn 3d and Al 3p. A shell may have gaps between its marks, so its centre is a mean and needn't be a level. Weight in a distant band can pull a mark far out, and the centre too.", "Densities of states are of both spins, and are converged to about 5%, except beside narrow peaks and in dips. Those at the Fermi level are averaged over about 0.1 eV, so beside a steep edge they take in its tail.", "The rest of the states lies in shells that aren't named, such as most elements' outer s, or in no orbital, as between the atoms. Most metals' empty p shells aren't projected on, so their neighbours' counts and shares take in part of that weight.", "The empty d shell of Ca is projected on for the shares, and not for the counts.", "The d shell of Ca is wide enough to take in part of the neighbours' states, so its weight at the Fermi level can be too high.", "These states are calculated without spin–orbit coupling, which would split Pt 5d."], "values": {"filled_shells": {"Pt 5d": {"electrons_per_atom": 9.4, "centre_eV": -3.46, "lower_mark_eV": -4.8, "upper_mark_eV": -2.6}, "Zn 3d": {"electrons_per_atom": 10.0, "centre_eV": -7.43, "lower_mark_eV": -7.6, "upper_mark_eV": -6.8}, "Al 3p": {"electrons_per_atom": 2.4, "centre_eV": -3.91, "lower_mark_eV": -7.1, "upper_mark_eV": -0.4}}, "states_at_the_fermi_level_per_eV_per_atom": 0.42, "mean_states_per_eV_per_atom_in_ranges_from_the_fermi_level": {"−1.5 to 0 eV": 0.33, "−0.3 to 0 eV": 0.37, "0 to 0.3 eV": 0.47, "0 to 1.5 eV": 0.49}, "shares_at_the_fermi_level_percent": {"Ca 3d": 25, "Al 3p": 24, "Pt 5d": 15, "the rest": 35}, "states_at_the_fermi_level_per_eV_per_atom_of_its_element": {"Ca 3d": 0.32, "Pt 5d": 0.19, "Zn 3d": 0.008, "Al 3p": 0.62}}, "structure": {"cell": {"a": 5.958, "b": 13.931, "c": 5.998}, "sites": [["Ca", "8j", 0.2424, 0.174, 0], ["Pt", "8j", 0.2371, 0.3979, 0], ["Zn", "4a", 0, 0, 0.25], ["Al", "4b", 0.5, 0, 0.25]], "relaxed_in": "r²SCAN", "starting_structure": "a calculated one from the Alexandria database"}, "ground_state": {"method": "r²SCAN", "program": "our DFT code", "energy_above_hull_meV_per_atom": 29, "magnetic_order": "none"}, "notes_on_the_results": {"notes": ["Within 1.5 eV of the Fermi level the density of states, per eV and atom and averaged over about 0.1 eV, is highest (0.60) at +0.80 eV. Within 1.5 eV of the Fermi level it is lowest (0.20) at −1.05 eV."]}, "run_times": {"this_property": ["Our DFT code, r²SCAN single point with density of states, 2 runs (12 atoms, 7×7×7 k-mesh, 12×12×12 k-mesh for the density of states): 25 to 27 s each on 16 vCPUs (AMD EPYC).", "Of these, the runs added for the analysis of the shells (methods run: r²SCAN) used 6.7 vCPU-minutes.", "Of these, the runs added for the analysis of the Fermi level (methods run: r²SCAN) used 7.2 vCPU-minutes.", "A calculation may also rest on runs that weren't added for it."]}}